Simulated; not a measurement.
{"kind": "a ferroelectric domain wall in a random alloy", "material": "Zn₀.₈₃₃Cd₀.₁₆₇O", "phase": "wurtzite (P6₃mc), whose non-polar parent has flat hexagonal layers. That phase is assumed, and needn't be the stable one, nor switch in practice", "condition": "on its own relaxed lattice", "wall": "180° wall on (10-10), the zigzag inversion boundary IDB*", "method": "Plane-wave PAW DFT at 0 K, with no applied field and no zero-point energy, in the DFT code, whose builds are named with the runs below. The main method is r²SCAN+rVV10, on whose forces the structures were relaxed. The periodic cell has 216 sites and two walls, and is 26 Å long. It holds one random arrangement (number 1), with the guests spread evenly over the planes, and its lattice is the single domain's, relaxed in the host's shape. The wall's energy is the mean of four walls, from two cells in which the domains have changed places, so that the alloy's local preference for either domain cancels. One wall was then put at four places, 2.8 Å apart, which climbing elastic bands join, with the wall held flat, so that all the rows of atoms in one plane reverse together. A wall that moves row by row meets lower barriers. The learned potential PET-MAD proposed starts and steps. It relaxed 6 shaken copies of each single domain, 11 of each place of the wall and several starting paths for each band, and DFT tried the lowest. A copy of a single domain in which a row had reversed wasn't counted, though in a rich alloy one can be lower. The values in r²SCAN, PBEsol, LDA and HSE06 are single points on the main method's structures, stretched as each one's lattice of the pure host is, which tend to agree better than separate relaxations would. In a rich alloy the pure host's stretch leaves the other methods under stress. The DFT code's energies are on a shifted 2×2×1 k-mesh, at a cutoff of 540 eV (510 in HSE06). Its search for lower electronic states was on for each of those points, which were closed shells, without spin.", "numerical_checks": "One arrangement in a small cell is only a sample. Along one series of AlScN the wall's energy strayed from a smooth trend by up to about 20%. Barriers hold only for the cell that is named, since in AlN eight lone defects' effects on one changed by 100% of their mean size, on average, in a cell of twice the area.", "series": ["The 180° wall on (10-10), the zigzag inversion boundary IDB*, in ZnO alloyed with Cd, in arrangement 1, changing the share of its Zn that is replaced", "The 180° wall on (10-10), the zigzag inversion boundary IDB*, in ZnO with about 17% of its Zn replaced, in arrangement 1, changing the guests"], "lab_check": "No measured barrier or binding energy was found, nor any directly measured wall energy, so those are unchecked. The main method met five of six marks on walls' structure and gap, which were set beforehand. At GaN's (10-10) wall one domain's Ga layers lie 7.5 pm along c from the other's N layers, against a measured 8 ± 1 (7% less), and the wall expands by 4.7 pm, against 0 ± 4, which is the miss (1.7% of the planes' spacing; Labat et al., doi:10.1021/acsnano.5b03857). That plane is lower than (11-20), as is seen. The gap there is unchanged within 0.4%, where luminescence suggests a fall of 0.55% (arXiv:1607.04036). That met its mark only barely, so small changes of a gap shouldn't be trusted. In GaN with 31% Sc, the steps between facing columns are 2% larger for the metals, and 15% smaller for N, than those imaged in a film that its authors modelled at that share (arXiv:2312.08645).", "wall_energy_mJ_per_m2": {"r²SCAN+rVV10": 165, "r²SCAN": 149, "PBEsol": 144, "LDA": 167, "HSE06": 129}, "mean_barrier_of_the_three_steps_in_both_directions_mJ_per_m2": {"r²SCAN+rVV10": 237, "r²SCAN": 232, "PBEsol": 227, "LDA": 252, "HSE06": 233}, "agreement": "The methods agree on the sign of the wall's energy, and span 23% of the largest value. The methods agree on the sign of the mean barrier to one step of the wall, and span 10% of the largest value.", "frame": "The wall lies in the xy plane, with the domain A above it and B below, and a step moves it upwards, so that B grows. From the non-polar parent, A's cations are shifted against its anions towards +x, and B's towards −x, and at a 90° wall both towards +z as well. A row is a line of atoms along x.", "steps": [{"band": 1, "cations_in_the_rows_that_reverse": {"Zn": 10, "Cd": 2}, "barrier_upwards_and_downwards_eV": {"r²SCAN+rVV10": [1.392, 1.384], "r²SCAN": [1.374, 1.375], "PBEsol": [1.353, 1.348], "LDA": [1.468, 1.457], "HSE06": [1.385, 1.405]}}, {"band": 2, "cations_in_the_rows_that_reverse": {"Zn": 10, "Cd": 2}, "barrier_upwards_and_downwards_eV": {"r²SCAN+rVV10": [1.588, 1.691], "r²SCAN": [1.57, 1.66], "PBEsol": [1.53, 1.61], "LDA": [1.657, 1.747], "HSE06": [1.582, 1.645]}}, {"band": 3, "cations_in_the_rows_that_reverse": {"Zn": 10, "Cd": 2}, "barrier_upwards_and_downwards_eV": {"r²SCAN+rVV10": [1.625, 1.544], "r²SCAN": [1.606, 1.528], "PBEsol": [1.555, 1.489], "LDA": [1.679, 1.61], "HSE06": [1.622, 1.551]}}], "in_r²SCAN+rVV10": {"lattice_Å": {"a": 3.285, "c": 5.279}, "shift_between_the_domains_as_a_share_of_the_pure_host's": 1.011, "wall's_area_in_the_cell_Å2": 104.1, "pure_host's_wall_energy_mJ_per_m2": 185, "bonds_and_charges": {"about": "An ion's neighbours are the counter-ions within 1.27 times the mean of its three shortest bonds.", "in_a_single_domain": {"Zn": {"ions_by_number_of_neighbours": {"4": 90}, "shortest_mean_longest_bond_Å": [1.937, 1.972, 2.019], "least_and_most_Bader_charge": [1.28, 1.29]}, "O": {"least_and_most_Bader_charge": [-1.29, -1.23]}, "Cd": {"ions_by_number_of_neighbours": {"4": 18}, "shortest_mean_longest_bond_Å": [2.14, 2.17, 2.221], "least_and_most_Bader_charge": [1.2, 1.22]}}, "within_2.9_Å_of_the_walls": {"Zn": {"ions_by_number_of_neighbours": {"4": 40}, "shortest_mean_longest_bond_Å": [1.923, 1.97, 2.081], "least_and_most_Bader_charge": [1.28, 1.3]}, "O": {"least_and_most_Bader_charge": [-1.29, -1.26]}, "Cd": {"ions_by_number_of_neighbours": {"4": 8}, "shortest_mean_longest_bond_Å": [2.127, 2.175, 2.342], "least_and_most_Bader_charge": [1.21, 1.23]}}}}, "gap_on_the_k-mesh,_which_misses_Γ,_in_a_single_domain_and_with_the_walls_eV": {"r²SCAN+rVV10": [1.67, 1.69], "HSE06": [2.83, 2.85]}, "structure_in_r²SCAN+rVV10": {"about": "The atoms within 2.9 Å of the plane where the domains were joined, in Å.", "cell": [[10.558, 0.0, 0.0], [0.0, 9.856, 0.0], [0.136, 1.62, 25.723]], "atoms": ["Zn -0.281 6.484 -1.896", "O 3.011 6.549 -1.815", "Zn -0.252 0.021 -1.925", "O 2.760 -0.025 -1.899", "Zn -0.279 3.326 -1.896", "O 3.003 3.300 -1.930", "Zn 4.992 6.518 -1.850", "O 8.309 6.357 -1.990", "Cd 4.962 0.012 -1.830", "O 8.333 0.142 -1.983", "Zn 4.987 3.295 -1.922", "O 8.313 3.306 -1.951", "Zn 2.277 8.160 -1.029", "O 0.197 8.185 -0.989", "Zn 2.296 1.692 -1.080", "O 0.276 1.665 -1.007", "Zn 2.451 4.897 -0.948", "O 0.413 4.911 -0.963", "Cd 7.819 8.184 -0.978", "O 5.568 8.061 -0.840", "Zn 7.721 1.706 -1.019", "O 5.703 1.805 -0.901", "Zn 7.557 4.842 -1.046", "O 5.544 4.890 -0.949", "Zn 0.376 8.210 1.004", "O 2.378 8.092 0.908", "Zn 0.354 1.673 0.973", "O 2.359 1.789 0.866", "Zn 0.496 4.899 1.019", "O 2.517 4.909 1.020", "Zn 5.701 8.190 1.112", "O 7.698 8.329 1.171", "Zn 5.793 1.687 1.052", "O 7.818 1.643 0.945", "Zn 5.600 4.885 1.024", "O 7.606 4.733 0.895", "Cd 3.034 9.885 1.894", "O -0.143 9.868 1.939", "Zn 3.093 3.258 1.892", "O -0.213 3.306 1.909", "Zn 3.089 6.570 1.879", "O -0.030 6.544 1.936", "Zn 8.408 9.943 1.938", "O 5.211 9.896 1.927", "Zn 8.369 3.254 1.881", "O 5.068 3.253 1.981", "Cd 8.358 6.437 1.922", "O 5.084 6.535 1.973"]}, "run_times": ["r²SCAN+rVV10 relaxation of the unit cell, with starts or steps proposed by the learned potential PET-MAD, and its Berry phases (4 atoms): 22 s on 8 vCPUs (AMD EPYC).", "r²SCAN+rVV10 relaxations and elastic bands of a clean wall in the DFT code, with starts or steps proposed by the learned potential PET-MAD (36 atoms): 310 s on 8 vCPUs (AMD EPYC).", "r²SCAN+rVV10 single points, with a search for lower electronic states (36 atoms): 49 s on 8 vCPUs (AMD EPYC).", "r²SCAN+rVV10 relaxations of the alloy's two single domains, in the DFT code, with starts or steps proposed by the learned potential PET-MAD (216 atoms): 545 s on 16 vCPUs (Intel Xeon).", "r²SCAN+rVV10 relaxations of the alloy with the wall at one place, in the DFT code, with starts or steps proposed by the learned potential PET-MAD, 5 runs (216 atoms): 193 to 303 s each on 16 vCPUs (AMD EPYC, Intel Xeon).", "r²SCAN+rVV10 elastic bands of one step of the wall, in the DFT code, with starts or steps proposed by the learned potential PET-MAD, 3 runs (216 atoms): 2,970 to 6,593 s each on 16 vCPUs (AMD EPYC, Intel Xeon).", "r²SCAN+rVV10 single points, with a search for lower electronic states (216 atoms): 544 s on 16 vCPUs (AMD EPYC).", "r²SCAN relaxation of the unit cell, with starts or steps proposed by the learned potential PET-MAD, and its Berry phases (4 atoms): 23 s on 8 vCPUs (AMD EPYC).", "r²SCAN single points, with a search for lower electronic states (216 atoms): 690 s on 16 vCPUs (AMD EPYC).", "PBEsol relaxation of the unit cell, with starts or steps proposed by the learned potential PET-MAD, and its Berry phases (4 atoms): 19 s on 8 vCPUs (AMD EPYC).", "PBEsol single points, with a search for lower electronic states (216 atoms): 1,150 s on 16 vCPUs (Intel Xeon).", "LDA relaxation of the unit cell, with starts or steps proposed by the learned potential PET-MAD, and its Berry phases (4 atoms): 22 s on 8 vCPUs (AMD EPYC).", "LDA single points, with a search for lower electronic states (216 atoms): 682 s on 16 vCPUs (Intel Xeon).", "HSE06 relaxation of the unit cell, with starts or steps proposed by the learned potential PET-MAD (4 atoms): 25 s on 8 vCPUs (AMD EPYC).", "HSE06 single points, with a search for lower electronic states (216 atoms): 16,296 s on 32 vCPUs (AMD EPYC 9755)."]}